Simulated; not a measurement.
{"material": "Pd(111) on Ta₂C(01−11) (anti-CdI₂ structure)", "family": "metal films on ceramics with which they would react", "design": {"metal": "Pd(111)", "substrate": "Ta2C(01-11)"}, "interface": "Pd(111) on Ta₂C(01−11) (anti-CdI₂ structure)", "metal_structure": "fcc", "model": "A clean film on a clean face, at 0 K. It is strained to a common cell with at least six of its atoms to a layer, and never to a smaller one or a multiple of that, even where the two lattices match, so it usually meets the face at many different sites. The work of adhesion is the work to part them, or twice the metal's surface energy if that is less. The contact angle follows from it by the Young–Dupré equation.", "method": "r²SCAN+rVV10 with PAW at 450 eV, in the DFT code. The learned potential PET-MAD searched for the face's reconstruction and the film's placing, and DFT relaxed the lowest that it found, with the ceramic's lower half held and the film's outer layers rigid. There is no dipole correction. Each material's crystal and surface energy, and an insulator's band edges, were calculated once beforehand, and aren't among this design's timed runs.", "check_against_measurements": {"summary": "This method failed its check. On 45 pairs that would react, changes in the work of adhesion were 1.3 J/m² from those of liquid drops, mostly read at second hand, where 0.45 was allowed and predicting none gives 0.94. Under half of the large changes had the right sign. The drops' works were divided by 0.78, for temperature. A real drop lies on the products of its reaction, while this film lies on the unreacted crystal. The angle was not scored, and the height and any barrier are unchecked.", "properties": {}}, "work_of_adhesion_J_per_m2": 3.78, "work_to_part_J_per_m2": 4.31, "work_to_part_before_sides_relax_J_per_m2": 4.64, "work_to_part_by_PET_MAD_J_per_m2": 3.78, "given_back_as_sides_relax_J_per_m2": {"film": 0.14, "ceramic": 0.19}, "contact_angle_degrees": 0, "metal_surface_energy_J_per_m2": 1.89, "ceramic_surface_energy_mean_of_both_faces_J_per_m2": 3.0, "first_layer_above_highest_ceramic_atom_angstrom": 2.08, "first_layer_to_nearest_ceramic_atom": {"Pd–Ta": {"least_angstrom": 2.44, "mean_angstrom": 2.63, "film_atoms": 8, "film_atoms_near_the_least": 8, "near_means_within_angstrom": 0.35}, "Pd–C": {"least_angstrom": 2.31, "mean_angstrom": 2.95, "film_atoms": 8, "film_atoms_near_the_least": 3, "near_means_within_angstrom": 0.35}}, "in_the_top_angstrom_of_a_cell_of_the_bare_face": "1 C and 2 Ta", "area_angstrom2": 52.3, "film_principal_strains": [0.0206, -0.0235], "angle_as_laid_between_film_shortest_in_plane_bond_and_face_shortest_repeat_degrees": 31.1, "k_mesh": [4, 4, 1], "crystals": ["Ta₂C is indexed in P-3m1, with a = 3.103 Å, c = 4.933 Å, as DFT relaxed it. It started from the Crystallography Open Database's entry 8101059, which PET-MAD relaxed first."], "structure_relaxed_by_PET_MAD": {"cell_angstrom": [[-4.654, -5.617, 0.0], [4.654, -5.617, 0.0], [0.0, 0.0, 27.406]], "elements": ["Ta", "Ta", "Ta", "C", "C", "C", "Ta", "Ta", "Ta", "Ta", "Ta", "Ta", "C", "C", "C", "Ta", "Ta", "Ta", "Ta", "Ta", "Ta", "C", "C", "C", "Ta", "Ta", "Ta", "Ta", "Ta", "Ta", "C", "C", "C", "Ta", "Ta", "Ta", "Pd", "Pd", "Pd", "Pd", "Pd", "Pd", "Pd", "Pd", "Pd", "Pd", "Pd", "Pd", "Pd", "Pd", "Pd", "Pd", "Pd", "Pd", "Pd", "Pd", "Pd", "Pd", "Pd", "Pd", "Pd", "Pd", "Pd", "Pd", "Pd", "Pd", "Pd", "Pd"], "positions_angstrom": [[0.0, -4.563, 5.564], [3.103, -4.563, 5.564], [-3.102, -4.563, 5.564], [-1.551, -3.072, 5.5], [1.552, -3.072, 5.5], [0.0, -8.689, 5.5], [0.0, -1.592, 5.847], [-1.551, -7.21, 5.847], [1.552, -7.21, 5.847], [-1.552, -3.292, 7.819], [1.551, -3.292, 7.819], [-0.0, -8.91, 7.819], [-0.0, -1.761, 7.987], [-1.551, -7.378, 7.987], [1.551, -7.378, 7.987], [3.103, -5.849, 8.174], [-3.103, -5.849, 8.174], [-0.0, -5.849, 8.174], [-0.002, -1.989, 10.191], [-1.548, -7.602, 10.183], [1.548, -7.599, 10.183], [3.102, -6.08, 10.39], [-3.101, -6.081, 10.388], [0.0, -6.07, 10.388], [-1.556, -4.553, 10.511], [1.554, -4.555, 10.516], [-0.0, -10.178, 10.5], [3.106, -6.241, 12.606], [-3.1, -6.248, 12.601], [-0.002, -6.236, 12.583], [-1.552, -4.736, 12.717], [1.55, -4.733, 12.727], [0.005, -10.369, 12.68], [-0.007, -3.272, 12.93], [-1.54, -8.914, 12.845], [1.544, -8.901, 12.845], [0.067, -9.013, 15.078], [0.078, -11.84, 14.939], [-2.271, -7.594, 14.976], [-2.194, -13.239, 14.97], [0.112, -14.654, 15.372], [-2.273, -10.452, 15.036], [-2.184, -16.066, 14.982], [-4.546, -11.883, 15.129], [-0.623, -7.648, 17.398], [-0.609, -10.446, 17.342], [1.701, -11.835, 17.327], [-2.941, -11.856, 17.381], [-0.631, -13.205, 17.435], [-2.909, -9.032, 17.436], [-2.924, -14.661, 17.34], [-0.63, -16.097, 17.454], [-1.33, -6.225, 19.659], [-1.33, -9.034, 19.659], [0.998, -10.438, 19.659], [-3.657, -10.438, 19.659], [-1.33, -11.842, 19.659], [0.998, -13.247, 19.659], [-3.657, -13.247, 19.659], [-1.33, -14.651, 19.659], [0.222, -9.034, 21.906], [0.222, -11.842, 21.906], [-2.105, -7.63, 21.906], [-2.105, -13.247, 21.906], [0.222, -14.651, 21.906], [-2.105, -10.438, 21.906], [-2.105, -16.055, 21.906], [-4.432, -11.842, 21.906]]}, "structure_relaxed_by_DFT": {"cell_angstrom": [[-4.654, -5.617, 0.0], [4.654, -5.617, 0.0], [0.0, 0.0, 27.406]], "elements": ["Ta", "Ta", "Ta", "C", "C", "C", "Ta", "Ta", "Ta", "Ta", "Ta", "Ta", "C", "C", "C", "Ta", "Ta", "Ta", "Ta", "Ta", "Ta", "C", "C", "C", "Ta", "Ta", "Ta", "Ta", "Ta", "Ta", "C", "C", "C", "Ta", "Ta", "Ta", "Pd", "Pd", "Pd", "Pd", "Pd", "Pd", "Pd", "Pd", "Pd", "Pd", "Pd", "Pd", "Pd", "Pd", "Pd", "Pd", "Pd", "Pd", "Pd", "Pd", "Pd", "Pd", "Pd", "Pd", "Pd", "Pd", "Pd", "Pd", "Pd", "Pd", "Pd", "Pd"], "positions_angstrom": [[0.0, -4.563, 5.564], [3.103, -4.563, 5.564], [-3.102, -4.563, 5.564], [-1.551, -3.072, 5.5], [1.552, -3.072, 5.5], [0.0, -8.689, 5.5], [0.0, -1.592, 5.847], [-1.551, -7.21, 5.847], [1.552, -7.21, 5.847], [-1.552, -3.292, 7.819], [1.551, -3.292, 7.819], [-0.0, -8.91, 7.819], [0.0, -1.761, 7.987], [-1.551, -7.378, 7.987], [1.551, -7.378, 7.987], [3.103, -5.849, 8.174], [-3.103, -5.849, 8.174], [0.0, -5.849, 8.174], [0.004, -1.982, 10.172], [-1.541, -7.592, 10.168], [1.548, -7.59, 10.169], [3.102, -6.066, 10.361], [-3.092, -6.067, 10.361], [0.005, -6.059, 10.362], [-1.545, -4.532, 10.494], [1.556, -4.532, 10.494], [0.007, -10.164, 10.476], [3.106, -6.243, 12.551], [-3.084, -6.244, 12.55], [0.007, -6.213, 12.563], [-1.538, -4.732, 12.712], [1.56, -4.732, 12.718], [0.011, -10.38, 12.682], [0.005, -3.244, 12.921], [-1.525, -8.896, 12.84], [1.553, -8.893, 12.842], [0.036, -9.085, 15.027], [0.048, -11.914, 14.832], [-2.314, -7.658, 14.916], [-2.231, -13.275, 14.914], [0.058, -14.682, 15.351], [-2.336, -10.496, 14.934], [-2.218, -16.113, 14.916], [-4.596, -11.967, 15.085], [-0.643, -7.704, 17.323], [-0.628, -10.495, 17.248], [1.685, -11.872, 17.25], [-2.961, -11.886, 17.297], [-0.649, -13.22, 17.367], [-2.922, -9.084, 17.36], [-2.928, -14.696, 17.276], [-0.652, -16.154, 17.381], [-1.342, -6.264, 19.574], [-1.342, -9.072, 19.574], [0.985, -10.477, 19.574], [-3.67, -10.477, 19.574], [-1.342, -11.881, 19.574], [0.985, -13.285, 19.574], [-3.67, -13.285, 19.574], [-1.342, -14.69, 19.574], [0.209, -9.072, 21.821], [0.209, -11.881, 21.821], [-2.118, -7.668, 21.821], [-2.118, -13.285, 21.821], [0.209, -14.69, 21.821], [-2.118, -10.477, 21.821], [-2.118, -16.094, 21.821], [-4.445, -11.881, 21.821]]}, "work_of_adhesion_is_capped": "The calculated work to part is larger than the metal's own work of cohesion, so the work of adhesion is the latter. The work to part is the interface's, and a margin of under about 0.1 J/m² doesn't settle which would break first.", "notes_on_the_results": {"warnings": ["By PET-MAD's energies of known phases, these two would react, by 0.20 eV an atom. This is their contact before any new phase has grown."]}, "run_times": ["search of a film's placings with PET-MAD (68 atoms): 35 s on 16 vCPUs (Intel Xeon).", "r²SCAN+rVV10 relaxation of a slab, 5 runs (32 to 68 atoms): 33 to 290 s each on 16 vCPUs (AMD EPYC, Intel Xeon)."]}